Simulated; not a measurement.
{"film": "amorphous In–Ga–Zn oxide (In:Ga:Zn = 2:3:1)", "defect": "one added H", "series": "Added H atoms in amorphous In–Ga–Zn oxide (In:Ga:Zn = 2:3:1), from site to site", "method": "Plane-wave PAW DFT in our DFT code, at the one k-point (¼, ¼, ¼) and at the film's own fixed lattice. r²SCAN found the structures, with the middle of a smooth cutoff at 330 eV in the searches and then at 540 eV. HSE06, DD-PBE0 and HISS are single points at those structures, at 510 eV. DD-PBE0 has 1/ε∞ = 0.282 of exact exchange, by the film's calculated ε∞, and HISS is a double range-separated hybrid. An even number of electrons was relaxed without spin, and then tested for a lower magnetic state in r²SCAN, but in the hybrids only at saddles with a narrow gap. \"HSE06, relaxed\" is no single point, but has each structure converged again in HSE06. At each charge DFT relaxed starting structures about the site, and for a full shell that stayed there a learned potential proposed more. The lowest form at the site was taken, which needn't be the lowest in the cell. Where hops were searched, it then settled, step by step, into any lower minimum that it reaches with its electrons kept, either over less than 0.2 eV or, if that minimum is no hop away, by a way no higher than its lowest hop. Values are for the settled form unless they say otherwise. H was searched throughout one sphere, of radius 3.5 Å about an O, so its forms lie at different places. At +1 it's a hydroxyl. At −1 it was searched as H⁻ on metal, and separately as a hydroxyl beside two electrons that metals trap within 4.2 Å of the H, and a level takes the lower of those in each method unless it says otherwise. That second search mostly began by drawing two metals together as the O between them made way. It had no learned potential, hops or settling, so how fast its form arises is unknown, and charge 0 wasn't started from it. A hop moves an O or H by over 1.5 Å to another site, or changes what an H is bonded to. It keeps any trapped electrons at every minimum and saddle on its way, and in r²SCAN has a barrier back of at least 0.15 eV. Its barrier is r²SCAN's highest saddle over the start, with no zero-point energy or correction for images. Where it has several, those within 0.1 eV of that one were tested too, and some lower ones, as where its prefactor is large. Its rate adds the waiting time over any of them that lengthens the wait by a quarter or more in some method. An untested one may still be the slowest. A rate is along that one way, and counts no time in any minimum but the start. A hop's end may fall further. A single hop may be undone, so these aren't the activation energies of diffusion. Climbing-image nudged elastic bands (NEBs) ran towards the likeliest neighbouring minima. A saddle was sought at each hump, and any that converged was relaxed down both sides, until saddles, or NEBs with no hump, joined the two ends, or a few rounds had run. The lowest hops found are given, with each sort of end in turn. Rates are from harmonic transition-state theory with quantum modes and no thermal expansion, times Skodje and Truhlar's tunnelling factor for a parabolic barrier. A prefactor is one saddle's rate divided by exp(−barrier/kT), so it includes the zero-point energy, which the barrier leaves out. Every method's rate has r²SCAN's prefactor, in which any other mode within 15 cm⁻¹ of zero counts as 15. The modes are the whole cell's, at the lower cutoff. Structures and charges are r²SCAN's. In, Ga and Zn count as bonded to O within 2.65, 2.35 and 2.5 Å, and to H within 2.45, 2.2 and 2.25. A bond to O is broken or made if it passes that by 0.15 Å on both sides. Coordinates are in Å from the O, the vacant site, the H or the middle of two H.", "film's_making": "The film is modelled by 8 cubic, periodic and stoichiometric cells of 174 atoms, with no surface and no hydrogen of their own. A learned potential cooled each from a melt, at 10 K/ps from 1,900 to 700 K, at no pressure. r²SCAN relaxed the cells to zero pressure, though a cube keeps a shear stress of about 1 GPa, and aged them: it put a vacancy (neutral, and +2) or a proton at each O, or a hydride beside each metal atom, relaxed, undid that and relaxed again, and kept any form that was over 0.04 eV lower with no O–O or metal–metal bond. A wider search can still find lower ones. A sputtered or ALD film isn't made so, and its structure may differ.", "known_errors": "At 34 sites r²SCAN's search was repeated with twice the effort and another seed. Of their 50 lowest barriers, 37 stayed within 0.05 eV. The rest moved by a median of 24%, and three several-fold, mostly as the defect began in another form. At the full cutoff and with opposite finite differences, 12 hops' r²SCAN prefactors moved by 0.08 of a decade (root mean square; 20%), but the harmonic approximation itself wasn't tested. Converged again in cells eight times as large, in r²SCAN at the lower cutoff, 61 barriers moved by 0.10 eV (root mean square; 12% of their mean), and most where the defect rearranges the film widely. Nine more had saddles whose filled level lay over r²SCAN's conduction edge or within 0.3 eV of it, and at least four of those ionised. Even with their electrons kept at the defect, the nine fell by 25% on average (17% in HSE06 at those structures), and two by over 75%. At the same structures, 31 r²SCAN barriers differed in VASP by 0.05 eV (root mean square; 6%). Against the RPA at the same structures, 36 barriers of defects with H were on average 12% lower in r²SCAN, and 7 to 8% in HSE06 and DD-PBE0, while HISS's scattered by 12%. For 24 of bare vacancies, the root mean square difference was 5% in HSE06 and DD-PBE0, 10% in r²SCAN and 14% in HISS. ", "lab_check": "We found no measurement of single hops in a film, or of H⁻'s, so only H⁺'s long-range diffusion was tested. For H⁺ in crystalline In₂O₃, HSE06's diffusivity at 450 °C was 6 times the measured one, within our bar of 30 times, but its activation energy was 44% (0.21 eV) too high, which misses our bar of 25%. In amorphous InGaZnO₄, HSE06's diffusivity (a geometric mean of eight cells) was off from four measured ones by a factor of 12 (from the logarithms' root mean square), within the bar of 30, being about 12 times too low at 100 °C and 19 times too high at 400. Its activation energy was 54% (0.44 eV) over the slope through those four, which misses the bar of 25%, and the other methods' were 46 to 68% over. The search was widened after the first comparison, in which HSE06 had a factor of 14 and 61%. The four are from one study, by way of a later paper's figure, of films rich in H whose ratio we took to be 1:1:1, and don't lie on one line: deuterium's slope up to 200 °C is 0.89 eV, and H's from 300 °C is 1.29. In crystalline ZnO, where we set no bar as measured slopes disagree, HSE06's diffusivity at 300 °C was about 85 times two measured ones, which traps may lower. Models of films' anneals and transistors' drift that were built on like calculations have missed their tests against measurements.", "cell": {"atoms": "In24 Ga36 Zn12 O102", "side_Å": 12.98, "film's_density_g/cm³": 5.81}, "site": "cell 2, site 158, an O that was chosen at random, apart from its cell's others, but its defect then led to a lower form of the cell, in which it needn't be a typical one", "charges": [{"charge": "+1", "start": {"hydrogen_is": "a hydroxyl", "hydrogen": [{"nearest_O_Å": 1.011, "next_O_Å": 1.64, "between_those_O_Å": 2.64, "nearest_O's_metals": "Ga at 1.87 Å (4 O), Zn at 1.95 Å (4 O)", "Bader_charge_e": 0.66}]}, "search": "42 relaxations at neighbouring places, 67 NEBs and 70 saddles", "hops": [{"hop": "the proton moves to another O", "saddles_on_the_way": 1, "H_moves_Å": [2.85], "film's_change": {"furthest_move": "O by 0.84 Å", "move_over_0.5_Å": "2 O", "bonds_broken": "1 Zn–O", "bonds_made": "1 Ga–O"}, "saddle": {"its_unstable_mode_moves_most": "H", "hydrogen": [{"nearest_O_Å": 1.245, "next_O_Å": 1.27, "between_those_O_Å": 2.5, "nearest_O's_metals": "Ga at 1.83 Å (4 O), Ga at 1.85 Å (4 O)", "Bader_charge_e": 0.64}], "imaginary_wavenumber_cm⁻¹": 1137}, "end": {"hydrogen_is": "a hydroxyl", "hydrogen": [{"nearest_O_Å": 0.994, "next_O_Å": 1.9, "between_those_O_Å": 2.85, "nearest_O's_metals": "Ga at 2.01 Å (5 O), Ga at 2.02 Å (5 O), Ga at 2.11 Å (5 O)", "Bader_charge_e": 0.64}]}, "end_over_the_start_eV": {"r²SCAN": 0.73, "HSE06": 0.81, "DD-PBE0": 0.83, "HISS": 0.92, "HSE06, relaxed": 0.8}, "barrier's_range_across_methods": {"eV": 0.34, "percent_of_their_mean": 30}, "zero-point_change_eV": -0.15, "rates": {"100 °C": {"prefactor_THz": 3500.0, "log10_of_the_rate_per_second": {"r²SCAN": 2.1, "HSE06": 0.5, "DD-PBE0": -0.1, "HISS": -2.5, "HSE06, relaxed": 0.6}, "range_in_decades": 4.6, "H's_rate_over_D's": 4.4}, "250 °C": {"prefactor_THz": 850.0, "log10_of_the_rate_per_second": {"r²SCAN": 5.3, "HSE06": 4.2, "DD-PBE0": 3.7, "HISS": 2.1, "HSE06, relaxed": 4.2}, "range_in_decades": 3.3, "H's_rate_over_D's": 2.8}, "400 °C": {"prefactor_THz": 430.0, "log10_of_the_rate_per_second": {"r²SCAN": 7.2, "HSE06": 6.3, "DD-PBE0": 5.9, "HISS": 4.6, "HSE06, relaxed": 6.3}, "range_in_decades": 2.5, "H's_rate_over_D's": 2.2}}}, {"hop": "the proton moves to another O", "saddles_on_the_way": 2, "at_the_highest": "a rearrangement on the way", "H_moves_Å": [1.62], "film's_change": {"furthest_move": "In by 2.77 Å", "move_over_0.5_Å": "1 In, 7 O and 2 Ga", "bonds_broken": "5 In–O, 1 Ga–O and 1 Zn–O", "bonds_made": "5 In–O and 2 Ga–O"}, "saddle": {"its_unstable_mode_moves_most": "In", "hydrogen": [{"nearest_O_Å": 0.987, "next_O_Å": 2.05, "between_those_O_Å": 2.95, "nearest_O's_metals": "Ga at 1.97 Å (4 O), Zn at 2.11 Å (4 O), In at 2.42 Å (4 O)", "Bader_charge_e": 0.63}], "moving_O's_metals": "Ga at 1.86 Å (5 O), Ga at 1.90 Å (5 O), Ga at 1.95 Å (5 O)", "imaginary_wavenumber_cm⁻¹": 62}, "end": {"hydrogen_is": "a hydroxyl", "hydrogen": [{"nearest_O_Å": 0.979, "next_O_Å": 2.35, "between_those_O_Å": 3.26, "nearest_O's_metals": "Ga at 1.93 Å (4 O), Ga at 1.99 Å (4 O), In at 2.38 Å (5 O)", "Bader_charge_e": 0.62}]}, "end_over_the_start_eV": {"r²SCAN": 1.3, "HSE06": 1.33, "DD-PBE0": 1.36, "HISS": 1.5, "HSE06, relaxed": 1.34}, "barrier_eV": {"r²SCAN": 1.77, "HSE06": 1.89, "DD-PBE0": 1.95, "HISS": 2.18, "HSE06, relaxed": 1.89}, "barrier's_range_across_methods": {"eV": 0.41, "percent_of_their_mean": 21}, "zero-point_change_eV": -0.04, "rates": {"100 °C": {"prefactor_THz": 92.0, "log10_of_the_rate_per_second": {"r²SCAN": -9.9, "HSE06": -11.6, "DD-PBE0": -12.4, "HISS": -15.5, "HSE06, relaxed": -11.6}, "range_in_decades": 5.6, "H's_rate_over_D's": 0.8}, "250 °C": {"prefactor_THz": 90.0, "log10_of_the_rate_per_second": {"r²SCAN": -3.1, "HSE06": -4.3, "DD-PBE0": -4.8, "HISS": -7.1, "HSE06, relaxed": -4.3}, "range_in_decades": 4.0, "H's_rate_over_D's": 0.9}, "400 °C": {"prefactor_THz": 92.0, "log10_of_the_rate_per_second": {"r²SCAN": 0.7, "HSE06": -0.2, "DD-PBE0": -0.6, "HISS": -2.4, "HSE06, relaxed": -0.2}, "range_in_decades": 3.1, "H's_rate_over_D's": 0.9}}}, {"hop": "the proton moves to another O", "saddles_on_the_way": 2, "H_moves_Å": [2.45], "film's_change": {"furthest_move": "In by 2.75 Å", "move_over_0.5_Å": "1 In, 7 O and 1 Ga", "bonds_broken": "5 In–O, 1 Ga–O and 1 Zn–O", "bonds_made": "5 In–O and 1 Ga–O"}, "saddle": {"its_unstable_mode_moves_most": "H", "hydrogen": [{"nearest_O_Å": 1.23, "next_O_Å": 1.36, "between_those_O_Å": 2.53, "nearest_O's_metals": "Ga at 1.95 Å (4 O), Zn at 2.09 Å (5 O), In at 2.35 Å (5 O)", "Bader_charge_e": 0.6}], "atoms_within_3.5_Å_of_the_moving_H_xyz": "H 0.00 0.00 0.00; O -1.10 -0.50 -0.23; O 1.23 0.08 0.58; Zn 0.04 -1.90 0.82; Ga 2.44 0.33 -0.81; O -1.21 2.12 1.19; O -0.50 2.14 -1.72; O 1.81 -0.85 -2.10; In -2.55 0.50 1.32; Ga -1.99 -0.99 -1.89; O 1.73 -2.64 0.15; Ga -0.62 3.13 -0.18; O 2.22 2.09 -1.31; O 0.51 0.83 3.32", "imaginary_wavenumber_cm⁻¹": 1406}, "end": {"hydrogen_is": "a hydroxyl", "hydrogen": [{"nearest_O_Å": 0.97, "next_O_Å": 2.7, "between_those_O_Å": 2.96, "nearest_O's_metals": "Ga at 2.00 Å (5 O), Ga at 2.16 Å (5 O), In at 2.37 Å (6 O)", "Bader_charge_e": 0.58}]}, "end_over_the_start_eV": {"r²SCAN": 0.9, "HSE06": 0.93, "DD-PBE0": 0.96, "HISS": 1.05, "HSE06, relaxed": 0.93}, "barrier_eV": {"r²SCAN": 2.33, "HSE06": 2.44, "DD-PBE0": 2.51, "HISS": 2.74, "HSE06, relaxed": 2.44}, "barrier's_range_across_methods": {"eV": 0.41, "percent_of_their_mean": 17}, "zero-point_change_eV": -0.17, "rates": {"100 °C": {"prefactor_THz": 100000.0, "log10_of_the_rate_per_second": {"r²SCAN": -14.4, "HSE06": -15.9, "DD-PBE0": -16.9, "HISS": -20.0, "HSE06, relaxed": -15.9}, "range_in_decades": 5.6, "H's_rate_over_D's": 9.7}, "250 °C": {"prefactor_THz": 12000.0, "log10_of_the_rate_per_second": {"r²SCAN": -6.4, "HSE06": -7.4, "DD-PBE0": -8.1, "HISS": -10.3, "HSE06, relaxed": -7.4}, "range_in_decades": 4.0, "H's_rate_over_D's": 3.5}, "400 °C": {"prefactor_THz": 5000.0, "log10_of_the_rate_per_second": {"r²SCAN": -1.7, "HSE06": -2.6, "DD-PBE0": -3.1, "HISS": -4.8, "HSE06, relaxed": -2.6}, "range_in_decades": 3.1, "H's_rate_over_D's": 2.5}}, "notes": ["Its prefactor is unusually large, as the modes are much softer at the saddle. The harmonic rate may be too high, or another of its saddles may limit it."]}], "notes": ["It also shifts to and from a neighbouring place, over less than 0.2 eV and with too low a barrier back to count as a hop.", "The search ended while the defect was still finding lower forms, so few of this one's hops were tried."]}, {"charge": "−1", "start": {"hydrogen_is": "H on metal", "hydrogen": [{"nearest_O_Å": 2.487, "its_metals": "In at 1.79 Å (4 O), In at 2.06 Å (5 O)", "Bader_charge_e": -0.43}]}, "search": "22 relaxations at neighbouring places, 12 NEBs and 22 saddles", "ionising": "It can give electrons to the conduction band, as it becomes a hydroxyl. In r²SCAN the lowest such way found has its top 0.93 eV over the start. That is only an upper bound, and has no rate, since the band lies well over its true edge at this k-point. That way is lower than any hop that was found at this charge, so in r²SCAN it would probably ionise first.", "hops": [{"hop": "H moves among the metals", "saddles_on_the_way": 1, "H_moves_Å": [2.81], "film's_change": {"furthest_move": "O by 1.73 Å", "move_over_0.5_Å": "5 O", "bonds_broken": "2 In–O and 1 Ga–O", "bonds_made": "2 In–O and 1 Ga–O"}, "saddle": {"its_unstable_mode_moves_most": "H", "hydrogen": [{"nearest_O_Å": 2.399, "its_metals": "In at 1.88 Å (5 O)", "Bader_charge_e": -0.4}], "imaginary_wavenumber_cm⁻¹": 114}, "end": {"hydrogen_is": "H on metal", "hydrogen": [{"nearest_O_Å": 2.507, "its_metals": "In at 1.76 Å (6 O)", "Bader_charge_e": -0.37}]}, "end_over_the_start_eV": {"r²SCAN": 0.81, "HSE06": 0.82, "DD-PBE0": 0.82, "HISS": 0.89, "HSE06, relaxed": 0.81}, "barrier's_range_across_methods": {"eV": 0.21, "percent_of_their_mean": 15}, "zero-point_change_eV": -0.07, "rates": {"100 °C": {"prefactor_THz": 51.0, "log10_of_the_rate_per_second": {"r²SCAN": -4.2, "HSE06": -4.9, "DD-PBE0": -5.1, "HISS": -7.0, "HSE06, relaxed": -5.0}, "range_in_decades": 2.8, "H's_rate_over_D's": 1.4}, "250 °C": {"prefactor_THz": 35.0, "log10_of_the_rate_per_second": {"r²SCAN": 0.8, "HSE06": 0.3, "DD-PBE0": 0.1, "HISS": -1.2, "HSE06, relaxed": 0.2}, "range_in_decades": 2.0, "H's_rate_over_D's": 1.3}, "400 °C": {"prefactor_THz": 29.0, "log10_of_the_rate_per_second": {"r²SCAN": 3.5, "HSE06": 3.2, "DD-PBE0": 3.0, "HISS": 2.0, "HSE06, relaxed": 3.1}, "range_in_decades": 1.6, "H's_rate_over_D's": 1.2}}}]}], "note_on_the_runs": "A run of rough relaxations has up to four, with the time of all and the steps of the longest.", "run_times": ["rough r²SCAN relaxations of a search, in our DFT code, 48 runs (175 atoms): 128 to 1,950 s each on 4 vCPUs (AMD EPYC, Intel Xeon).", "rough r²SCAN bands, with their saddles and descents, in our DFT code, 84 runs (175 atoms): 82 to 5,981 s each on 8 vCPUs (AMD EPYC, Intel Xeon).", "rough r²SCAN bands, with their saddles and descents, in our DFT code, 60 runs (175 atoms): 249 to 9,812 s each on 4 vCPUs (AMD EPYC, Intel Xeon).", "rough r²SCAN bands, with their saddles and descents, in our DFT code, 41 runs (175 atoms): 12 to 124 s each on one H100.", "r²SCAN saddle search and single point, in our DFT code, 3 runs (175 atoms): 213 to 486 s each on 8 vCPUs (AMD EPYC, Intel Xeon).", "single points in HSE06, DD-PBE0, HISS, with the search for lower states, in our DFT code, 8 runs (175 atoms): 44 to 68 s each on one H100.", "HSE06 saddle search and single point, in our DFT code, 4 runs (175 atoms): 28 to 36 s each on one H100.", "r²SCAN relaxation and single point, in our DFT code, 3 runs (175 atoms): 192 to 385 s each on 8 vCPUs (AMD EPYC, Intel Xeon).", "HSE06 relaxation and single point, in our DFT code, 4 runs (175 atoms): 23 to 28 s each on one H100.", "the whole cell's rough r²SCAN force constants, by finite differences, in our DFT code, 7 runs (175 atoms): 204 to 240 s each on one H100.", "r²SCAN saddle search and single point, in our DFT code, 2 runs (175 atoms): 15 s each on one H100.", "r²SCAN relaxation and single point, in our DFT code (175 atoms): 13 s on one H100.", "single points in r²SCAN, HSE06, DD-PBE0, HISS, with the search for lower states, in our DFT code, 2 runs (175 atoms): 48 to 49 s each on one H100."]}